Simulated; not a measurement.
{"series": "Exchange of hydroxide, oxide or water for C₂H₂O₄, to give Ta(V) with n × oxalate, at a net charge of −1", "what_changes": "the number of ligands, n", "about": "These values are gathered from the members' own records, and the series may have further members that aren't given here. A pair of members is compared in the methods that have both. The methods disagree on it if two put it in opposite orders, each by more than any stated margin, and it's otherwise too close to tell if one is within that margin. Signs are counted likewise. A percentage is null where the mean size is within the margin. Agreement between methods doesn't show that they're right.", "quantities": [{"quantity": "log₁₀ K of exchange, with 12 outer waters", "methods_and_checks": ["Single points in def2-TZVPD and SMD water, with any CCSD(T) in a local approximation (DLPNO) and near its basis limit, on B3LYP-D4's structures and vibrations of the lowest forms that a learned potential proposed, at 25 °C. Any CCSD(T) has ωB97M-V's outer waters. All methods share their arrangements, which scatter by about 6 kJ/mol a solute, so small differences between members may be chance. We found too few measured constants of this sort to check it. As a rough guide, this is the check of our binding constants. Against 553 binding constants that were measured, or follow from measured constants, ωB97M-V's values with 12 outer waters were 2.5 powers of ten off on average (50% of their mean size), with a mean error of +1.8.", {"for": ["n = 1", "n = 2"], "about": "The local approximation can err more for a metal's oxo ions than for other species. On seven such reactions it was within 0.04 eV of canonical CCSD(T) for four, and off by 1.0, 2.2 and 2.3 powers of ten for the rest, the last being for HMnO₄'s pKa with no outer waters, which it puts at −2.0 against the canonical −4.3 (about 50% off)."}], "members": [{"member": "n = 1", "note": "[TaO(OH)₄(H₂O)]⁻ + C₂H₂O₄ ⇌ [Ta(C₂O₄)(OH)₄]⁻ + 2 H₂O.", "ωB97M-V": 13.7, "PBE0-D3(BJ)": 15.1, "r²SCAN-D4": 13.7}, {"member": "n = 2", "note": "[Ta(C₂O₄)(OH)₄]⁻ + C₂H₂O₄ ⇌ [Ta(C₂O₄)₂(OH)₂(H₂O)]⁻ + H₂O.", "ωB97M-V": 4.8, "PBE0-D3(BJ)": 4.0, "r²SCAN-D4": 3.7, "CCSD(T)": 5.7}, {"member": "n = 3", "note": "[Ta(C₂O₄)₂(OH)₂(H₂O)]⁻ + C₂H₂O₄ ⇌ [Ta(C₂O₄)₃(H₂O)₂]⁻ + H₂O. Its record lists a doubt.", "ωB97M-V": 3.6, "PBE0-D3(BJ)": 1.9, "r²SCAN-D4": 2.2}]}, {"quantity": "log₁₀ K of exchange, with no outer waters", "methods_and_checks": ["Single points in def2-TZVPD and SMD water, with any CCSD(T) in a local approximation (DLPNO) and near its basis limit, on B3LYP-D4's structures and vibrations of the lowest forms that a learned potential proposed, at 25 °C. Each species' form was chosen by ωB97M-V, allowing for outer waters, and so needn't be its lowest without them, or in another method. We found too few measured constants of this sort to check it. As a rough guide, this is the check of our binding constants. Against 553 binding constants that were measured, or follow from measured constants, ωB97M-V's values with no outer waters were 9.3 powers of ten off on average (185% of their mean size), with a mean error of +9.3.", {"for": ["n = 1", "n = 2"], "about": "The local approximation can err more for a metal's oxo ions than for other species. On seven such reactions it was within 0.04 eV of canonical CCSD(T) for four, and off by 1.0, 2.2 and 2.3 powers of ten for the rest, the last being for HMnO₄'s pKa with no outer waters, which it puts at −2.0 against the canonical −4.3 (about 50% off)."}]}, {"quantity": "the product's shortest bond from the centre to that ligand, in Å", "methods_and_checks": ["B3LYP-D4 in C-PCM water, with no outer waters. Each species' form was chosen by ωB97M-V, allowing for outer waters, and so needn't be its lowest without them, or in another method."], "members": [{"member": "n = 1", "note": "In [Ta(C₂O₄)(OH)₄]⁻.", "B3LYP-D4": 2.127}, {"member": "n = 2", "note": "In [Ta(C₂O₄)₂(OH)₂(H₂O)]⁻.", "B3LYP-D4": 2.062}, {"member": "n = 3", "note": "In [Ta(C₂O₄)₃(H₂O)₂]⁻.", "B3LYP-D4": 2.044}]}]}